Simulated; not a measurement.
{"formula": "La2CoZnC", "space_group": "P4/mmm", "property": "magnetic ordering temperature, exchange couplings and magnons", "method": {"name": "r²SCAN linear response, with a classical Monte Carlo", "program": "The DFT code and UppASD 6.0.2"}, "notes": ["The spins are turned slightly, with all the electrons free to relax, and the energy is mapped on E = −Σ J e·e over pairs of unit vectors, so a positive J favours parallel spins.", "The model leaves out anisotropy, which can hold a collinear order against a small gain.", "The Curie–Weiss temperature is much rougher than an ordering temperature, and can have the wrong sign where couplings compete.", "A coupling's neighbours are the number of such pairs that an atom of its first site has, on average.", "The remaining notes are on the crystal's structure and ground state.", "r²SCAN puts the magnetic metals Cr, Fe and Co too low in energy beside many of their compounds, so one that has been made can seem unstable, most of all where that element is among its competing phases.", "r²SCAN can give a metal moments that are too large, or that the real one lacks, and can choose the wrong order."], "caution": "Some of these results are doubtful; see the notes after them.", "values": {"neel_temperature_K": null, "mean_field_temperature_K": null, "curie_weiss_temperature_K": -299, "model_keeps_the_order": false, "magnon_bandwidth_meV": null, "mean_spins_with_what_they_induce_μB": {"Co": 1.25}, "chief_couplings": [{"pair": "Co–Co", "distance_Å": 3.65, "neighbours": 2, "spins": "opposed", "J_meV": -60.6}, {"pair": "Co–Co", "distance_Å": 5.39, "neighbours": 1, "spins": "parallel", "J_meV": 9.9}, {"pair": "Co–Co", "distance_Å": 5.39, "neighbours": 3, "spins": "33% opposed", "J_meV": 3.3}, {"pair": "Co–Co", "distance_Å": 6.51, "neighbours": 2, "spins": "opposed", "J_meV": 1.5}, {"pair": "Co–Co", "distance_Å": 6.51, "neighbours": 4, "spins": "opposed", "J_meV": 0.5}, {"pair": "Co–Co", "distance_Å": 6.51, "neighbours": 2, "spins": "parallel", "J_meV": 0.0}, {"pair": "Co–Co", "distance_Å": 7.29, "neighbours": 2, "spins": "parallel", "J_meV": 12.6}, {"pair": "Co–Co", "distance_Å": 7.62, "neighbours": 2, "spins": "parallel", "J_meV": -6.8}, {"pair": "Co–Co", "distance_Å": 7.62, "neighbours": 2, "spins": "opposed", "J_meV": -4.4}, {"pair": "Co–Co", "distance_Å": 8.45, "neighbours": 4, "spins": "opposed", "J_meV": -2.0}, {"pair": "Co–Co", "distance_Å": 8.45, "neighbours": 4, "spins": "parallel", "J_meV": -0.8}]}, "structure": {"cell": {"a": 5.39, "c": 3.647}, "sites": [["La", "2e", 0, 0.5, 0.5], ["Co", "1a", 0, 0, 0], ["Zn", "1c", 0.5, 0.5, 0], ["C", "1b", 0, 0, 0.5]], "relaxed_in": "r²SCAN", "starting_structure": "a calculated one from the Alexandria database"}, "ground_state": {"method": "r²SCAN", "program": "dft", "energy_above_hull_meV_per_atom": 19, "magnetic_order": "antiferromagnetic"}, "notes_on_the_results": {"notes": ["In this calculation it is a metal.", "All of one atom's couplings add up to: Co +156 meV. In such a sum each counts as positive where it favours this order. The model fades them out between 12 and 24 Å, and each sum is of the faded ones, though the chief couplings are given whole. In the model, parallel spins lie 116 meV per spin above this order, with the structure held.", "Cooled in UppASD, the model ends in a spiral or canted state, 0.53 meV per spin below this order. That gain is 0.7% of the cooled state's energy. In that state the Co–Co pairs at 5.39 Å that are parallel in this order have a mean cosine of 0.00, and the Co–Co pairs at 7.62 Å that are parallel in this order have a mean cosine of −0.50.", "In a classical Monte Carlo (UppASD) the cooled state orders at 131 K, against 600 K in mean field. Since that state isn't the collinear order that was calculated, neither of its temperatures is given as a value. Couplings from small turns may not hold so far from the calculated order, so they suggest only that turning some spins would lower it. In two directions or three the order has next to no stiffness against a slow twist, since its couplings are weak there, or cancel. The Monte Carlo's figure then rests on what little holds the order together, and on the shape of the sample that was simulated, so it isn't given as a value. Whether and where the real crystal orders would also depend on quantum fluctuations and on the anisotropy, which is left out.", "The response is on a k-mesh of 256 points, with a smearing of 0.1 eV.", "A metal's distant couplings converge slowly. In our test on 142 metals of up to 16 atoms, by the force theorem, a k-mesh 1.5 times as fine, with the couplings faded out by 36 Å, changed the mean-field temperature by a median 1%. It changed those stiffnesses and magnon speeds that we would give as values by a median 3%, and one in ten by over 14%, and it reversed the order's stability against small turns in 9 of the metals."]}, "run_times": {"this_property": ["r²SCAN single point (20 atoms, 32 k-points, spin-polarised, light settings): 27 s on 4 vCPUs (AMD EPYC).", "r²SCAN single point with exchange couplings (20 atoms, 256 k-points, spin-polarised): 13 min on 16 vCPUs (Intel Xeon).", "UppASD, classical Heisenberg Monte Carlo temperature scan with the model's ground state (4 spins and 1,064 couplings per cell, supercells of some thousands of spins): 13 min on 2 vCPUs (AMD EPYC).", "Together these used 4.0 vCPU-hours."]}}